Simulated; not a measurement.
{"formula": "RbKF2", "space_group": "R-3m", "property": "electric field gradients and quadrupole couplings", "method": {"name": "r²SCAN", "program": "dft", "known_error": "In our tests on 74 crystals, 83 quadrupole couplings of various elements lay typically 10% from the measured ones, and within 25% four times in five, though small ones can be far off."}, "notes": ["The gradients are for atoms at rest. Vzz is the tensor's principal value of largest size. A coupling is the size of eQVzz/h, for the isotope's tabulated quadrupole moment Q (Stone, IAEA, INDC(NDS)-0833, 2021).", "The remaining notes are on the crystal's structure and ground state.", "The gap of a halide in r²SCAN is typically 25 to 35% too narrow, by our tests."], "values": {"sites": {"Rb": {"Vzz_1e21_V_per_m2": -2.27, "asymmetry": 0.0, "isotope": "87Rb", "quadrupole_coupling_size_MHz": 7.32, "highest_NQR_line_MHz": 3.66}, "K": {"Vzz_1e21_V_per_m2": 0.82, "asymmetry": 0.0, "Vzz_axis": "along c", "isotope": "39K", "quadrupole_coupling_size_MHz": 1.2, "highest_NQR_line_MHz": 0.601}, "F": {"Vzz_1e21_V_per_m2": -0.026, "asymmetry": 0.0}}}, "structure": {"cell": {"a": 3.867, "c": 19.02}, "sites": [["Rb", "3a", 0, 0, 0], ["K", "3b", 0, 0, 0.5], ["F", "6c", 0, 0, 0.2451]], "relaxed_in": "r²SCAN", "starting_structure": "a calculated one from the Alexandria database"}, "ground_state": {"method": "r²SCAN", "program": "dft", "energy_above_hull_meV_per_atom": 5, "magnetic_order": "none"}, "run_times": {"this_property": ["r²SCAN single point with electric field gradients (4 atoms, 500 k-points): 5 s on 4 vCPUs (Intel Xeon)."]}}